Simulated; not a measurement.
{"material": "amorphous B₀.₈Ca₀.₂O₁.₄ on 4H-SiC", "family": "amorphous insulators on GaN and silicon carbide", "design": {"channel": "4H-SiC", "host": "B", "guest": "Ca", "share": 0.2, "nitrogen": 0}, "what": "one periodic stack of amorphous B₀.₈Ca₀.₂O₁.₄ and 4H-SiC(0001), with two interfaces", "formula": "Ca10B40C120H24O82Si120", "method": "Quenched from the melt with the learned potential PET-MAD, and partly relaxed in r²SCAN with the channel's inner planes held. The barriers use this stack's line-up, HSE06 edges for the channel, and dielectric-dependent PBE0 edges for the vibrating glass. The channel is two mirrored halves, whose backs are capped with hydrogen and face each other across a gap.", "check_against_measurements": {"summary": "Barriers for holes were compared with 18 photoemission values from three groups, mostly of simple oxides on GaN. A change of insulator within one group's values was 0.63 eV off, against 1.03 eV for predicting no change, but among the metal oxides alone it was hardly better than predicting no change. Barriers for electrons failed the same check (1.6 eV off, no better than no change), and oxynitrides, the interface's own dipole and the other properties are unchecked.", "properties": {"barrier for holes": {"bar": "missed, with an error in a change of 0.63 eV, where 0.5 was allowed and predicting no change gives 1.03", "least_change_taken_as_resolved": "0.65 eV"}}, "failed": {"barrier for electrons": "an error in a change of 1.63 eV, against a bar of 0.50 and 1.60 for predicting no change"}}, "known_limit": "Against 12 measured cases on GaN and SiC, ten of this method's conduction edges were within about 0.8 eV, as often high as low. MgO's was about 3 eV too low, and that of an oxide of Al and Ti 1.5 eV too high. So a change in the barrier for electrons between insulators was no better than predicting none.", "caveats": ["By our own rule, a cell is partly crystallised if its cations' strongest Bragg peak is over half a perfect crystal's. Glassy ones have 0.15 to 0.4 of it, and some lie between.", "The hybrid's gaps of these glasses can miss those of real films by about 2 eV either way. Silica's is 9.9 eV against a measured 8.9 (Afanas'ev and Stesmans, 2000), and MgO's barriers on GaN are 2.3 eV for holes and 0.1 for electrons, against a measured 1.2 and 2.8 (Supardan and colleagues, 2019)."], "quench_ps": 13.8, "partly_crystallised": false, "strongest_bragg_peak_of_the_cations": 0.148, "barriers_ev": {"electrons": 3.287, "holes": 2.202}, "r2scan_gap_at_one_k_point_ev": 2.455, "largest_force_left_ev_angstrom": 0.099, "structure_from_learned_potential": {"lattice_angstrom": [[9.228, 5.328, 0.0], [-9.228, 5.328, 0.0], [0.0, 0.0, 48.771]], "sites_fractional": [["Si", 0.0015, 0.5096, 0.5611], ["Si", 0.1666, 0.8311, 0.5621], ["Si", 0.9968, 0.9999, 0.5617], ["Si", 0.1575, 0.3322, 0.5618], ["Si", 0.3247, 0.6662, 0.5635], ["Si", 0.3368, 0.1684, 0.561], ["Si", 0.5011, 0.5058, 0.5621], ["Si", 0.6759, 0.8464, 0.5624], ["Si", 0.4991, 0.0051, 0.5623], ["Si", 0.6621, 0.3301, 0.5615], ["Si", 0.8216, 0.6632, 0.5641], ["Si", 0.8356, 0.1741, 0.5599], ["C", 0.167, 0.6699, 0.5474], ["C", 0.3307, 0.999, 0.5484], ["C", 0.1661, 0.1673, 0.5502], ["C", 0.3299, 0.5, 0.5509], ["C", 0.4994, 0.8346, 0.5519], ["C", 0.4999, 0.3382, 0.5486], ["C", 0.6656, 0.6733, 0.5491], ["C", 0.837, 0.0073, 0.5476], ["C", 0.6658, 0.167, 0.5481], ["C", 0.8288, 0.5008, 0.5503], ["C", 0.9957, 0.83, 0.551], ["C", 0.9995, 0.3409, 0.5477], ["Si", 0.1671, 0.6673, 0.5097], ["Si", 0.3327, 0.9993, 0.5101], ["Si", 0.1665, 0.1667, 0.5106], ["Si", 0.3325, 0.5001, 0.5109], ["Si", 0.4996, 0.8334, 0.5113], ["Si", 0.5002, 0.3344, 0.5102], ["Si", 0.6669, 0.668, 0.5105], ["Si", 0.8338, 0.001, 0.5096], ["Si", 0.6663, 0.1666, 0.5099], ["Si", 0.8323, 0.5003, 0.5107], ["Si", 0.9988, 0.832, 0.511], ["Si", 0.0001, 0.3351, 0.5097], ["C", 0.1667, 0.5, 0.4975], ["C", 0.3333, 0.8333, 0.4975], ["C", 0.1667, 1.0, 0.4975], ["C", 0.3333, 0.3333, 0.4975], ["C", 0.5, 0.6667, 0.4975], ["C", 0.5, 0.1667, 0.4975], ["C", 0.6667, 0.5, 0.4975], ["C", 0.8333, 0.8333, 0.4975], ["C", 0.6667, 1.0, 0.4975], ["C", 0.8333, 0.3333, 0.4975], ["C", 0.0, 0.6667, 0.4975], ["C", 0.0, 0.1667, 0.4975], ["Si", 0.1667, 0.5, 0.4586], ["Si", 0.3333, 0.8333, 0.4586], ["Si", 0.1667, 1.0, 0.4586], ["Si", 0.3333, 0.3333, 0.4586], ["Si", 0.5, 0.6667, 0.4586], ["Si", 0.5, 0.1667, 0.4586], ["Si", 0.6667, 0.5, 0.4586], ["Si", 0.8333, 0.8333, 0.4586], ["Si", 0.6667, 1.0, 0.4586], ["Si", 0.8333, 0.3333, 0.4586], ["Si", 0.0, 0.6667, 0.4586], ["Si", 0.0, 0.1667, 0.4586], ["C", 0.1667, 0.6667, 0.4457], ["C", 0.3333, 0.0, 0.4457], ["C", 0.1667, 0.1667, 0.4457], ["C", 0.3333, 0.5, 0.4457], ["C", 0.5, 0.8333, 0.4457], ["C", 0.5, 0.3333, 0.4457], ["C", 0.6667, 0.6667, 0.4457], ["C", 0.8333, 0.0, 0.4457], ["C", 0.6667, 0.1667, 0.4457], ["C", 0.8333, 0.5, 0.4457], ["C", 0.0, 0.8333, 0.4457], ["C", 0.0, 0.3333, 0.4457], ["Si", 0.1667, 0.6667, 0.407], ["Si", 0.3333, 0.0, 0.407], ["Si", 0.1667, 0.1667, 0.407], ["Si", 0.3333, 0.5, 0.407], ["Si", 0.5, 0.8333, 0.407], ["Si", 0.5, 0.3333, 0.407], ["Si", 0.6667, 0.6667, 0.407], ["Si", 0.8333, 0.0, 0.407], ["Si", 0.6667, 0.1667, 0.407], ["Si", 0.8333, 0.5, 0.407], ["Si", 0.0, 0.8333, 0.407], ["Si", 0.0, 0.3333, 0.407], ["C", 1.0, 0.5, 0.3942], ["C", 0.1667, 0.8333, 0.3942], ["C", 0.0, 0.0, 0.3942], ["C", 0.1667, 0.3333, 0.3942], ["C", 0.3333, 0.6667, 0.3942], ["C", 0.3333, 0.1667, 0.3942], ["C", 0.5, 0.5, 0.3942], ["C", 0.6667, 0.8333, 0.3942], ["C", 0.5, 1.0, 0.3942], ["C", 0.6667, 0.3333, 0.3942], ["C", 0.8333, 0.6667, 0.3942], ["C", 0.8333, 0.1667, 0.3942], ["Si", 1.0, 0.5, 0.3554], ["Si", 0.1667, 0.8333, 0.3554], ["Si", 0.0, 0.0, 0.3554], ["Si", 0.1667, 0.3333, 0.3554], ["Si", 0.3333, 0.6667, 0.3554], ["Si", 0.3333, 0.1667, 0.3554], ["Si", 0.5, 0.5, 0.3554], ["Si", 0.6667, 0.8333, 0.3554], ["Si", 0.5, 1.0, 0.3554], ["Si", 0.6667, 0.3333, 0.3554], ["Si", 0.8333, 0.6667, 0.3554], ["Si", 0.8333, 0.1667, 0.3554], ["C", 0.1667, 0.6667, 0.3425], ["C", 0.3333, 0.0, 0.3425], ["C", 0.1667, 0.1667, 0.3425], ["C", 0.3333, 0.5, 0.3425], ["C", 0.5, 0.8333, 0.3425], ["C", 0.5, 0.3333, 0.3425], ["C", 0.6667, 0.6667, 0.3425], ["C", 0.8333, 0.0, 0.3425], ["C", 0.6667, 0.1667, 0.3425], ["C", 0.8333, 0.5, 0.3425], ["C", 0.0, 0.8333, 0.3425], ["C", 0.0, 0.3333, 0.3425], ["H", 0.1667, 0.6667, 0.3205], ["H", 0.3333, 0.0, 0.3205], ["H", 0.1667, 0.1667, 0.3205], ["H", 0.3333, 0.5, 0.3205], ["H", 0.5, 0.8333, 0.3205], ["H", 0.5, 0.3333, 0.3205], ["H", 0.6667, 0.6667, 0.3205], ["H", 0.8333, 0.0, 0.3205], ["H", 0.6667, 0.1667, 0.3205], ["H", 0.8333, 0.5, 0.3205], ["H", 0.0, 0.8333, 0.3205], ["H", 0.0, 0.3333, 0.3205], ["Si", 0.0077, 0.5044, 1.0], ["Si", 0.1639, 0.8344, 0.0012], ["Si", 0.9986, 0.9965, 0.0011], ["Si", 0.1681, 0.331, 0.0006], ["Si", 0.3283, 0.6668, 0.0004], ["Si", 0.3313, 0.1709, 0.9994], ["Si", 0.504, 0.5071, 0.9998], ["Si", 0.6621, 0.8259, 0.9993], ["Si", 0.5047, 0.0026, 0.0001], ["Si", 0.6707, 0.3383, 0.0001], ["Si", 0.8375, 0.6714, 0.0015], ["Si", 0.8273, 0.1638, 0.9993], ["C", 0.1669, 0.6702, 0.0141], ["C", 0.3352, 0.0033, 0.011], ["C", 0.1649, 0.1647, 0.0136], ["C", 0.3331, 0.5008, 0.0127], ["C", 0.4986, 0.8327, 0.0125], ["C", 0.5013, 0.3361, 0.0116], ["C", 0.6695, 0.667, 0.0139], ["C", 0.8302, 0.9979, 0.0115], ["C", 0.6672, 0.1705, 0.0134], ["C", 0.8376, 0.5024, 0.0122], ["C", 0.0008, 0.8348, 0.0154], ["C", 0.999, 0.3311, 0.0115], ["Si", 0.1665, 0.6674, 0.0522], ["Si", 0.3337, 0.0007, 0.0511], ["Si", 0.1663, 0.1661, 0.052], ["Si", 0.3334, 0.5003, 0.0515], ["Si", 0.4997, 0.833, 0.0514], ["Si", 0.5002, 0.3339, 0.0512], ["Si", 0.6672, 0.667, 0.052], ["Si", 0.8325, 0.9993, 0.0511], ["Si", 0.6668, 0.1676, 0.0518], ["Si", 0.8343, 0.5005, 0.0515], ["Si", 1.0, 0.8335, 0.0528], ["Si", 0.9996, 0.3327, 0.0512], ["C", 0.1667, 0.5, 0.0644], ["C", 0.3333, 0.8333, 0.0644], ["C", 0.1667, 1.0, 0.0644], ["C", 0.3333, 0.3333, 0.0644], ["C", 0.5, 0.6667, 0.0644], ["C", 0.5, 0.1667, 0.0644], ["C", 0.6667, 0.5, 0.0644], ["C", 0.8333, 0.8333, 0.0644], ["C", 0.6667, 1.0, 0.0644], ["C", 0.8333, 0.3333, 0.0644], ["C", 0.0, 0.6667, 0.0644], ["C", 0.0, 0.1667, 0.0644], ["Si", 0.1667, 0.5, 0.1033], ["Si", 0.3333, 0.8333, 0.1033], ["Si", 0.1667, 1.0, 0.1033], ["Si", 0.3333, 0.3333, 0.1033], ["Si", 0.5, 0.6667, 0.1033], ["Si", 0.5, 0.1667, 0.1033], ["Si", 0.6667, 0.5, 0.1033], ["Si", 0.8333, 0.8333, 0.1033], ["Si", 0.6667, 1.0, 0.1033], ["Si", 0.8333, 0.3333, 0.1033], ["Si", 0.0, 0.6667, 0.1033], ["Si", 0.0, 0.1667, 0.1033], ["C", 0.1667, 0.6667, 0.1162], ["C", 0.3333, 0.0, 0.1162], ["C", 0.1667, 0.1667, 0.1162], ["C", 0.3333, 0.5, 0.1162], ["C", 0.5, 0.8333, 0.1162], ["C", 0.5, 0.3333, 0.1162], ["C", 0.6667, 0.6667, 0.1162], ["C", 0.8333, 0.0, 0.1162], ["C", 0.6667, 0.1667, 0.1162], ["C", 0.8333, 0.5, 0.1162], ["C", 0.0, 0.8333, 0.1162], ["C", 0.0, 0.3333, 0.1162], ["Si", 0.1667, 0.6667, 0.1549], ["Si", 0.3333, 0.0, 0.1549], ["Si", 0.1667, 0.1667, 0.1549], ["Si", 0.3333, 0.5, 0.1549], ["Si", 0.5, 0.8333, 0.1549], ["Si", 0.5, 0.3333, 0.1549], ["Si", 0.6667, 0.6667, 0.1549], ["Si", 0.8333, 0.0, 0.1549], ["Si", 0.6667, 0.1667, 0.1549], ["Si", 0.8333, 0.5, 0.1549], ["Si", 0.0, 0.8333, 0.1549], ["Si", 0.0, 0.3333, 0.1549], ["C", 1.0, 0.5, 0.1677], ["C", 0.1667, 0.8333, 0.1677], ["C", 0.0, 0.0, 0.1677], ["C", 0.1667, 0.3333, 0.1677], ["C", 0.3333, 0.6667, 0.1677], ["C", 0.3333, 0.1667, 0.1677], ["C", 0.5, 0.5, 0.1677], ["C", 0.6667, 0.8333, 0.1677], ["C", 0.5, 1.0, 0.1677], ["C", 0.6667, 0.3333, 0.1677], ["C", 0.8333, 0.6667, 0.1677], ["C", 0.8333, 0.1667, 0.1677], ["Si", 1.0, 0.5, 0.2065], ["Si", 0.1667, 0.8333, 0.2065], ["Si", 0.0, 0.0, 0.2065], ["Si", 0.1667, 0.3333, 0.2065], ["Si", 0.3333, 0.6667, 0.2065], ["Si", 0.3333, 0.1667, 0.2065], ["Si", 0.5, 0.5, 0.2065], ["Si", 0.6667, 0.8333, 0.2065], ["Si", 0.5, 1.0, 0.2065], ["Si", 0.6667, 0.3333, 0.2065], ["Si", 0.8333, 0.6667, 0.2065], ["Si", 0.8333, 0.1667, 0.2065], ["C", 0.1667, 0.6667, 0.2194], ["C", 0.3333, 0.0, 0.2194], ["C", 0.1667, 0.1667, 0.2194], ["C", 0.3333, 0.5, 0.2194], ["C", 0.5, 0.8333, 0.2194], ["C", 0.5, 0.3333, 0.2194], ["C", 0.6667, 0.6667, 0.2194], ["C", 0.8333, 0.0, 0.2194], ["C", 0.6667, 0.1667, 0.2194], ["C", 0.8333, 0.5, 0.2194], ["C", 0.0, 0.8333, 0.2194], ["C", 0.0, 0.3333, 0.2194], ["H", 0.1667, 0.6667, 0.2414], ["H", 0.3333, 0.0, 0.2414], ["H", 0.1667, 0.1667, 0.2414], ["H", 0.3333, 0.5, 0.2414], ["H", 0.5, 0.8333, 0.2414], ["H", 0.5, 0.3333, 0.2414], ["H", 0.6667, 0.6667, 0.2414], ["H", 0.8333, 0.0, 0.2414], ["H", 0.6667, 0.1667, 0.2414], ["H", 0.8333, 0.5, 0.2414], ["H", 0.0, 0.8333, 0.2414], ["H", 0.0, 0.3333, 0.2414], ["O", 0.4134, 0.6012, 0.6532], ["B", 0.5511, 0.6353, 0.7669], ["Ca", 0.2241, 0.4211, 0.6365], ["O", 0.0544, 0.2333, 0.8318], ["O", 0.2222, 0.2346, 0.9252], ["Ca", 0.0218, 0.5089, 0.8904], ["O", 0.246, 0.347, 0.7353], ["B", 0.679, 0.7473, 0.7197], ["O", 0.1736, 0.6069, 0.9256], ["O", 0.7284, 0.6526, 0.7074], ["O", 0.2864, 0.5603, 0.7112], ["O", 0.3162, 0.1899, 0.9659], ["O", 0.0795, 0.9013, 0.843], ["O", 0.5177, 0.5283, 0.5959], ["O", 0.3006, 0.6586, 0.9673], ["O", 0.559, 0.8524, 0.6452], ["B", 0.5313, 0.7137, 0.6427], ["B", 0.536, 0.0815, 0.9096], ["O", 0.8274, 0.4494, 0.9219], ["B", 0.4904, 0.295, 0.6412], ["O", 0.3331, 0.1994, 0.8687], ["B", 0.1231, 0.7572, 0.7055], ["B", 0.227, 0.0315, 0.7022], ["O", 0.8552, 0.1918, 0.5933], ["O", 0.7948, 0.1491, 0.966], ["O", 0.9138, 0.788, 0.783], ["O", 0.5013, 0.0358, 0.5951], ["B", 0.1559, 0.6646, 0.6058], ["O", 0.1104, 0.162, 0.6477], ["B", 0.4674, 0.4058, 0.7917], ["O", 0.8492, 0.59, 0.6734], ["O", 0.3822, 0.2966, 0.8045], ["O", 0.6444, 0.6913, 0.6326], ["O", 0.9707, 0.6619, 0.8673], ["B", 0.3703, 0.7172, 0.763], ["B", 0.5646, 0.311, 0.7159], ["O", 0.6918, 0.3848, 0.7281], ["O", 0.6863, 0.9404, 0.8217], ["B", 0.5843, 0.8588, 0.8362], ["O", 0.4159, 0.7726, 0.7376], ["O", 0.4597, 0.3542, 0.719], ["O", 0.6083, 0.4214, 0.6439], ["B", 0.9801, 0.4463, 0.7876], ["O", 0.5117, 0.2015, 0.9029], ["O", 0.5412, 0.7055, 0.7057], ["O", 0.5316, 0.0177, 0.9668], ["B", 0.239, 0.2021, 0.6663], ["O", 0.929, 0.0681, 0.682], ["O", 0.8695, 0.704, 0.968], ["B", 0.49, 0.9164, 0.6576], ["O", 0.1363, 0.6502, 0.6353], ["O", 0.5348, 0.6582, 0.9255], ["O", 0.1777, 0.3143, 0.967], ["O", 0.7798, 0.6464, 0.5978], ["B", 0.1893, 0.4262, 0.7223], ["O", 0.7195, 0.8846, 0.5952], ["B", 0.5086, 0.1686, 0.604], ["O", 0.6407, 0.795, 0.9666], ["O", 0.0458, 0.3641, 0.7215], ["B", 0.6617, 0.0945, 0.9527], ["O", 0.0141, 0.6764, 0.722], ["B", 0.4179, 0.1957, 0.8855], ["B", 0.1438, 0.2754, 0.9112], ["B", 0.241, 0.2472, 0.9536], ["O", 0.0342, 0.0598, 0.7807], ["O", 0.453, 0.9536, 0.9002], ["O", 0.3641, 0.1648, 0.5938], ["B", 0.2129, 0.7341, 0.6573], ["Ca", 0.239, 1.0, 0.6293], ["O", 0.5171, 0.531, 0.9669], ["B", 0.866, 0.9289, 0.6916], ["O", 0.9821, 0.3316, 0.6324], ["O", 0.0371, 0.5176, 0.9671], ["O", 0.2267, 0.1248, 0.7218], ["O", 0.1497, 0.6914, 0.6824], ["B", 0.9678, 0.0816, 0.6543], ["O", 0.261, 0.302, 0.6878], ["B", 0.024, 0.7796, 0.8546], ["Ca", 0.8998, 0.4436, 0.7051], ["B", 0.2115, 0.6647, 0.8019], ["O", 0.2112, 0.9037, 0.7097], ["O", 0.7519, 0.2754, 0.6746], ["O", 0.5249, 0.1962, 0.6977], ["Ca", 0.8281, 0.4353, 0.6382], ["O", 0.002, 0.9644, 0.9677], ["Ca", 0.0122, 0.1458, 0.7365], ["B", 0.6468, 0.6176, 0.61], ["O", 0.8606, 0.0038, 0.6355], ["B", 0.7594, 0.4021, 0.9433], ["O", 0.566, 0.5224, 0.7798], ["O", 0.9049, 0.4744, 0.7712], ["B", 0.3261, 0.7044, 0.8481], ["O", 0.6558, 0.714, 0.749], ["O", 0.1188, 0.3187, 0.595], ["O", 0.3402, 0.8639, 0.6527], ["B", 0.9998, 0.8328, 0.9651], ["O", 0.6835, 0.3512, 0.9658], ["O", 0.1293, 0.8324, 0.9678], ["B", 0.9808, 0.2824, 0.6077], ["O", 0.9552, 0.2976, 0.7904], ["O", 0.2584, 0.7179, 0.7757], ["O", 0.8967, 0.835, 0.6782], ["B", 0.3033, 0.2816, 0.7159], ["B", 0.9723, 0.9222, 0.782], ["O", 0.2835, 0.6548, 0.5965], ["O", 0.2413, 0.6256, 0.8678], ["B", 0.5643, 0.6618, 0.9513], ["B", 0.6201, 0.1715, 0.6817], ["O", 0.4907, 0.1688, 0.633], ["Ca", 0.5188, 0.5005, 0.6789], ["O", 0.5655, 0.0274, 0.6744], ["O", 0.3555, 0.2812, 0.6462], ["O", 0.4816, 0.772, 0.8533], ["B", 0.4149, 0.6801, 0.7177], ["O", 0.2999, 0.744, 0.8229], ["O", 0.4354, 0.6453, 0.7757], ["O", 0.1694, 0.8075, 0.5959], ["O", 0.7919, 0.8998, 0.7159], ["O", 0.0884, 0.5377, 0.8063], ["B", 0.8304, 0.6881, 0.6858], ["B", 0.1684, 0.595, 0.9523], ["Ca", 0.3985, 0.727, 0.9049], ["Ca", 0.189, 0.127, 0.8297], ["O", 0.6584, 0.1283, 0.9263], ["O", 0.0187, 0.5421, 0.5942], ["O", 0.9796, 0.9927, 0.5955], ["O", 0.0699, 0.3121, 0.898], ["B", 0.0044, 0.2617, 0.8114], ["B", 0.851, 0.9611, 0.609], ["O", 0.6383, 0.3015, 0.5946], ["Ca", 0.8232, 0.6027, 0.7517], ["O", 0.2289, 0.0665, 0.6748]]}, "structure_after_r2scan": {"lattice_angstrom": [[9.228, 5.328, 0.0], [-9.228, 5.328, 0.0], [0.0, 0.0, 48.771]], "sites_fractional": [["Si", 0.0022, 0.5047, 0.5607], ["Si", 0.1662, 0.8268, 0.5617], ["Si", 0.9973, 0.9966, 0.5617], ["Si", 0.1598, 0.3291, 0.5611], ["Si", 0.3255, 0.663, 0.5632], ["Si", 0.3378, 0.1643, 0.5619], ["Si", 0.502, 0.5017, 0.5616], ["Si", 0.676, 0.8419, 0.5627], ["Si", 0.4997, 0.0007, 0.5617], ["Si", 0.6632, 0.3274, 0.5615], ["Si", 0.8238, 0.6593, 0.563], ["Si", 0.8373, 0.1721, 0.5605], ["C", 0.1671, 0.6663, 0.5471], ["C", 0.3309, 0.996, 0.5485], ["C", 0.1675, 0.1639, 0.5503], ["C", 0.3314, 0.4976, 0.5506], ["C", 0.5003, 0.8313, 0.5517], ["C", 0.5001, 0.3342, 0.5487], ["C", 0.6663, 0.6702, 0.5489], ["C", 0.8368, 0.0046, 0.5481], ["C", 0.6674, 0.1647, 0.5482], ["C", 0.83, 0.497, 0.5498], ["C", 0.9966, 0.8278, 0.5507], ["C", 0.0007, 0.3373, 0.5476], ["Si", 0.1671, 0.6668, 0.5096], ["Si", 0.3325, 0.9988, 0.5102], ["Si", 0.167, 0.1659, 0.5107], ["Si", 0.3328, 0.4997, 0.5109], ["Si", 0.4999, 0.8327, 0.5113], ["Si", 0.5, 0.3335, 0.5103], ["Si", 0.6668, 0.6677, 0.5104], ["Si", 0.8337, 0.0007, 0.51], ["Si", 0.6669, 0.1663, 0.51], ["Si", 0.8324, 0.4993, 0.5106], ["Si", 0.999, 0.8317, 0.5109], ["Si", 0.0001, 0.3343, 0.5097], ["C", 0.1667, 0.5, 0.4975], ["C", 0.3333, 0.8333, 0.4975], ["C", 0.1667, 1.0, 0.4975], ["C", 0.3333, 0.3333, 0.4975], ["C", 0.5, 0.6667, 0.4975], ["C", 0.5, 0.1667, 0.4975], ["C", 0.6667, 0.5, 0.4975], ["C", 0.8333, 0.8333, 0.4975], ["C", 0.6667, 1.0, 0.4975], ["C", 0.8333, 0.3333, 0.4975], ["C", 0.0, 0.6667, 0.4975], ["C", 0.0, 0.1667, 0.4975], ["Si", 0.1667, 0.5, 0.4586], ["Si", 0.3333, 0.8333, 0.4586], ["Si", 0.1667, 1.0, 0.4586], ["Si", 0.3333, 0.3333, 0.4586], ["Si", 0.5, 0.6667, 0.4586], ["Si", 0.5, 0.1667, 0.4586], ["Si", 0.6667, 0.5, 0.4586], ["Si", 0.8333, 0.8333, 0.4586], ["Si", 0.6667, 1.0, 0.4586], ["Si", 0.8333, 0.3333, 0.4586], ["Si", 0.0, 0.6667, 0.4586], ["Si", 0.0, 0.1667, 0.4586], ["C", 0.1667, 0.6667, 0.4457], ["C", 0.3333, 0.0, 0.4457], ["C", 0.1667, 0.1667, 0.4457], ["C", 0.3333, 0.5, 0.4457], ["C", 0.5, 0.8333, 0.4457], ["C", 0.5, 0.3333, 0.4457], ["C", 0.6667, 0.6667, 0.4457], ["C", 0.8333, 0.0, 0.4457], ["C", 0.6667, 0.1667, 0.4457], ["C", 0.8333, 0.5, 0.4457], ["C", 0.0, 0.8333, 0.4457], ["C", 0.0, 0.3333, 0.4457], ["Si", 0.1667, 0.6667, 0.407], ["Si", 0.3333, 0.0, 0.407], ["Si", 0.1667, 0.1667, 0.407], ["Si", 0.3333, 0.5, 0.407], ["Si", 0.5, 0.8333, 0.407], ["Si", 0.5, 0.3333, 0.407], ["Si", 0.6667, 0.6667, 0.407], ["Si", 0.8333, 0.0, 0.407], ["Si", 0.6667, 0.1667, 0.407], ["Si", 0.8333, 0.5, 0.407], ["Si", 0.0, 0.8333, 0.407], ["Si", 0.0, 0.3333, 0.407], ["C", 1.0, 0.5, 0.3942], ["C", 0.1667, 0.8333, 0.3942], ["C", 0.0, 0.0, 0.3942], ["C", 0.1667, 0.3333, 0.3942], ["C", 0.3333, 0.6667, 0.3942], ["C", 0.3333, 0.1667, 0.3942], ["C", 0.5, 0.5, 0.3942], ["C", 0.6667, 0.8333, 0.3942], ["C", 0.5, 1.0, 0.3942], ["C", 0.6667, 0.3333, 0.3942], ["C", 0.8333, 0.6667, 0.3942], ["C", 0.8333, 0.1667, 0.3942], ["Si", 1.0, 0.5, 0.3554], ["Si", 0.1667, 0.8333, 0.3554], ["Si", 0.0, 0.0, 0.3554], ["Si", 0.1667, 0.3333, 0.3554], ["Si", 0.3333, 0.6667, 0.3554], ["Si", 0.3333, 0.1667, 0.3554], ["Si", 0.5, 0.5, 0.3554], ["Si", 0.6667, 0.8333, 0.3554], ["Si", 0.5, 1.0, 0.3554], ["Si", 0.6667, 0.3333, 0.3554], ["Si", 0.8333, 0.6667, 0.3554], ["Si", 0.8333, 0.1667, 0.3554], ["C", 0.1667, 0.6667, 0.3425], ["C", 0.3333, 0.0, 0.3425], ["C", 0.1667, 0.1667, 0.3425], ["C", 0.3333, 0.5, 0.3425], ["C", 0.5, 0.8333, 0.3425], ["C", 0.5, 0.3333, 0.3425], ["C", 0.6667, 0.6667, 0.3425], ["C", 0.8333, 0.0, 0.3425], ["C", 0.6667, 0.1667, 0.3425], ["C", 0.8333, 0.5, 0.3425], ["C", 0.0, 0.8333, 0.3425], ["C", 0.0, 0.3333, 0.3425], ["H", 0.1667, 0.6667, 0.3205], ["H", 0.3333, 0.0, 0.3205], ["H", 0.1667, 0.1667, 0.3205], ["H", 0.3333, 0.5, 0.3205], ["H", 0.5, 0.8333, 0.3205], ["H", 0.5, 0.3333, 0.3205], ["H", 0.6667, 0.6667, 0.3205], ["H", 0.8333, 0.0, 0.3205], ["H", 0.6667, 0.1667, 0.3205], ["H", 0.8333, 0.5, 0.3205], ["H", 0.0, 0.8333, 0.3205], ["H", 0.0, 0.3333, 0.3205], ["Si", 0.0059, 0.5027, 0.0005], ["Si", 0.1639, 0.8336, 0.0009], ["Si", 0.9986, 0.9963, 0.001], ["Si", 0.1678, 0.3304, 0.0005], ["Si", 0.3275, 0.6659, 0.0001], ["Si", 0.3313, 0.1702, 0.9993], ["Si", 0.504, 0.5064, 0.9998], ["Si", 0.6622, 0.8256, 0.9994], ["Si", 0.5049, 0.0021, 0.9996], ["Si", 0.6702, 0.3376, 0.0], ["Si", 0.8366, 0.6704, 0.0013], ["Si", 0.8277, 0.1633, 0.9994], ["C", 0.1664, 0.6695, 0.0141], ["C", 0.3353, 0.0026, 0.0108], ["C", 0.1648, 0.1643, 0.0135], ["C", 0.333, 0.5004, 0.0125], ["C", 0.4981, 0.8322, 0.0123], ["C", 0.5011, 0.3354, 0.0115], ["C", 0.6692, 0.6666, 0.014], ["C", 0.8305, 0.9976, 0.0116], ["C", 0.6669, 0.1701, 0.0132], ["C", 0.8364, 0.5017, 0.0123], ["C", 0.0007, 0.8343, 0.0153], ["C", 0.9989, 0.3303, 0.0117], ["Si", 0.1665, 0.6674, 0.0521], ["Si", 0.3337, 0.0005, 0.051], ["Si", 0.1661, 0.1658, 0.0519], ["Si", 0.3333, 0.5002, 0.0514], ["Si", 0.4994, 0.8328, 0.0512], ["Si", 0.5002, 0.3337, 0.0511], ["Si", 0.6672, 0.6668, 0.0519], ["Si", 0.8326, 0.9992, 0.0511], ["Si", 0.6667, 0.1674, 0.0517], ["Si", 0.834, 0.5004, 0.0515], ["Si", 0.9999, 0.8333, 0.0527], ["Si", 0.9996, 0.3323, 0.0512], ["C", 0.1667, 0.5, 0.0644], ["C", 0.3333, 0.8333, 0.0644], ["C", 0.1667, 1.0, 0.0644], ["C", 0.3333, 0.3333, 0.0644], ["C", 0.5, 0.6667, 0.0644], ["C", 0.5, 0.1667, 0.0644], ["C", 0.6667, 0.5, 0.0644], ["C", 0.8333, 0.8333, 0.0644], ["C", 0.6667, 1.0, 0.0644], ["C", 0.8333, 0.3333, 0.0644], ["C", 0.0, 0.6667, 0.0644], ["C", 0.0, 0.1667, 0.0644], ["Si", 0.1667, 0.5, 0.1033], ["Si", 0.3333, 0.8333, 0.1033], ["Si", 0.1667, 1.0, 0.1033], ["Si", 0.3333, 0.3333, 0.1033], ["Si", 0.5, 0.6667, 0.1033], ["Si", 0.5, 0.1667, 0.1033], ["Si", 0.6667, 0.5, 0.1033], ["Si", 0.8333, 0.8333, 0.1033], ["Si", 0.6667, 1.0, 0.1033], ["Si", 0.8333, 0.3333, 0.1033], ["Si", 0.0, 0.6667, 0.1033], ["Si", 0.0, 0.1667, 0.1033], ["C", 0.1667, 0.6667, 0.1162], ["C", 0.3333, 0.0, 0.1162], ["C", 0.1667, 0.1667, 0.1162], ["C", 0.3333, 0.5, 0.1162], ["C", 0.5, 0.8333, 0.1162], ["C", 0.5, 0.3333, 0.1162], ["C", 0.6667, 0.6667, 0.1162], ["C", 0.8333, 0.0, 0.1162], ["C", 0.6667, 0.1667, 0.1162], ["C", 0.8333, 0.5, 0.1162], ["C", 0.0, 0.8333, 0.1162], ["C", 0.0, 0.3333, 0.1162], ["Si", 0.1667, 0.6667, 0.1549], ["Si", 0.3333, 0.0, 0.1549], ["Si", 0.1667, 0.1667, 0.1549], ["Si", 0.3333, 0.5, 0.1549], ["Si", 0.5, 0.8333, 0.1549], ["Si", 0.5, 0.3333, 0.1549], ["Si", 0.6667, 0.6667, 0.1549], ["Si", 0.8333, 0.0, 0.1549], ["Si", 0.6667, 0.1667, 0.1549], ["Si", 0.8333, 0.5, 0.1549], ["Si", 0.0, 0.8333, 0.1549], ["Si", 0.0, 0.3333, 0.1549], ["C", 1.0, 0.5, 0.1677], ["C", 0.1667, 0.8333, 0.1677], ["C", 0.0, 0.0, 0.1677], ["C", 0.1667, 0.3333, 0.1677], ["C", 0.3333, 0.6667, 0.1677], ["C", 0.3333, 0.1667, 0.1677], ["C", 0.5, 0.5, 0.1677], ["C", 0.6667, 0.8333, 0.1677], ["C", 0.5, 1.0, 0.1677], ["C", 0.6667, 0.3333, 0.1677], ["C", 0.8333, 0.6667, 0.1677], ["C", 0.8333, 0.1667, 0.1677], ["Si", 1.0, 0.5, 0.2065], ["Si", 0.1667, 0.8333, 0.2065], ["Si", 0.0, 0.0, 0.2065], ["Si", 0.1667, 0.3333, 0.2065], ["Si", 0.3333, 0.6667, 0.2065], ["Si", 0.3333, 0.1667, 0.2065], ["Si", 0.5, 0.5, 0.2065], ["Si", 0.6667, 0.8333, 0.2065], ["Si", 0.5, 1.0, 0.2065], ["Si", 0.6667, 0.3333, 0.2065], ["Si", 0.8333, 0.6667, 0.2065], ["Si", 0.8333, 0.1667, 0.2065], ["C", 0.1667, 0.6667, 0.2194], ["C", 0.3333, 0.0, 0.2194], ["C", 0.1667, 0.1667, 0.2194], ["C", 0.3333, 0.5, 0.2194], ["C", 0.5, 0.8333, 0.2194], ["C", 0.5, 0.3333, 0.2194], ["C", 0.6667, 0.6667, 0.2194], ["C", 0.8333, 0.0, 0.2194], ["C", 0.6667, 0.1667, 0.2194], ["C", 0.8333, 0.5, 0.2194], ["C", 0.0, 0.8333, 0.2194], ["C", 0.0, 0.3333, 0.2194], ["H", 0.1667, 0.6667, 0.2414], ["H", 0.3333, 0.0, 0.2414], ["H", 0.1667, 0.1667, 0.2414], ["H", 0.3333, 0.5, 0.2414], ["H", 0.5, 0.8333, 0.2414], ["H", 0.5, 0.3333, 0.2414], ["H", 0.6667, 0.6667, 0.2414], ["H", 0.8333, 0.0, 0.2414], ["H", 0.6667, 0.1667, 0.2414], ["H", 0.8333, 0.5, 0.2414], ["H", 0.0, 0.8333, 0.2414], ["H", 0.0, 0.3333, 0.2414], ["O", 0.4192, 0.5591, 0.6542], ["B", 0.5788, 0.5623, 0.7685], ["Ca", 0.2377, 0.3749, 0.6357], ["O", 0.0334, 0.1381, 0.8384], ["O", 0.2104, 0.221, 0.9254], ["Ca", 0.0198, 0.4961, 0.8907], ["O", 0.2464, 0.2806, 0.7397], ["B", 0.6954, 0.6918, 0.7216], ["O", 0.1632, 0.608, 0.9261], ["O", 0.7343, 0.5966, 0.7065], ["O", 0.3096, 0.4978, 0.715], ["O", 0.316, 0.1886, 0.9657], ["O", 0.1137, 0.8534, 0.8336], ["O", 0.5203, 0.5186, 0.5954], ["O", 0.2966, 0.6572, 0.967], ["O", 0.566, 0.8129, 0.6489], ["B", 0.5381, 0.6753, 0.6449], ["B", 0.5488, 0.0847, 0.9083], ["O", 0.8254, 0.4535, 0.9217], ["B", 0.4964, 0.2696, 0.6448], ["O", 0.348, 0.17, 0.8624], ["B", 0.1393, 0.6974, 0.706], ["B", 0.233, 0.9763, 0.7031], ["O", 0.8611, 0.1951, 0.5941], ["O", 0.7973, 0.1487, 0.9661], ["O", 0.9261, 0.7335, 0.7827], ["O", 0.502, 0.0284, 0.5945], ["B", 0.1549, 0.6542, 0.6054], ["O", 0.1115, 0.1277, 0.6516], ["B", 0.5036, 0.332, 0.7895], ["O", 0.8769, 0.5524, 0.6737], ["O", 0.4073, 0.2177, 0.799], ["O", 0.6531, 0.6648, 0.6331], ["O", 0.9694, 0.6221, 0.86], ["B", 0.378, 0.6194, 0.769], ["B", 0.5792, 0.2689, 0.7182], ["O", 0.7112, 0.3362, 0.7291], ["O", 0.721, 0.9539, 0.839], ["B", 0.612, 0.8579, 0.85], ["O", 0.4215, 0.6973, 0.7454], ["O", 0.47, 0.3039, 0.7247], ["O", 0.6088, 0.3969, 0.6496], ["B", 0.9579, 0.3837, 0.8069], ["O", 0.5399, 0.2064, 0.8968], ["O", 0.5569, 0.6662, 0.7095], ["O", 0.5339, 0.017, 0.9664], ["B", 0.2394, 0.1556, 0.6698], ["O", 0.9244, 0.016, 0.684], ["O", 0.869, 0.7034, 0.9679], ["B", 0.4965, 0.8766, 0.6604], ["O", 0.1351, 0.6439, 0.6348], ["O", 0.5415, 0.6594, 0.9256], ["O", 0.1766, 0.3122, 0.9668], ["O", 0.7831, 0.6354, 0.5964], ["B", 0.1994, 0.3666, 0.7259], ["O", 0.7189, 0.8728, 0.5958], ["B", 0.5129, 0.162, 0.6039], ["O", 0.6418, 0.7945, 0.9667], ["O", 0.0574, 0.3117, 0.7231], ["B", 0.6652, 0.0955, 0.9527], ["O", 0.0396, 0.6117, 0.7239], ["B", 0.4395, 0.1828, 0.8793], ["B", 0.1283, 0.259, 0.912], ["B", 0.2365, 0.241, 0.9537], ["O", 0.041, 0.0047, 0.7808], ["O", 0.4574, 0.9543, 0.901], ["O", 0.3673, 0.1588, 0.5948], ["B", 0.2211, 0.6997, 0.6573], ["Ca", 0.2614, 0.9704, 0.63], ["O", 0.5197, 0.5305, 0.9668], ["B", 0.8693, 0.8756, 0.6925], ["O", 0.001, 0.3212, 0.6337], ["O", 0.0317, 0.5139, 0.9675], ["O", 0.2408, 0.0655, 0.7244], ["O", 0.1707, 0.6377, 0.6825], ["B", 0.967, 0.0441, 0.6565], ["O", 0.2669, 0.2471, 0.6928], ["B", 0.0402, 0.7365, 0.8465], ["Ca", 0.9181, 0.3933, 0.7017], ["B", 0.2243, 0.5677, 0.8092], ["O", 0.217, 0.8462, 0.7086], ["O", 0.7541, 0.233, 0.6726], ["O", 0.5344, 0.1642, 0.6978], ["Ca", 0.8226, 0.4007, 0.6375], ["O", 0.0024, 0.9639, 0.9675], ["Ca", 0.0156, 0.0854, 0.7364], ["B", 0.6522, 0.6041, 0.6089], ["O", 0.8624, 0.9821, 0.6367], ["B", 0.7592, 0.4053, 0.9433], ["O", 0.6065, 0.4553, 0.7804], ["O", 0.8977, 0.4185, 0.788], ["B", 0.3497, 0.6623, 0.8537], ["O", 0.6766, 0.6493, 0.7505], ["O", 0.1246, 0.3118, 0.5944], ["O", 0.3507, 0.8289, 0.6536], ["B", 0.9995, 0.8322, 0.9651], ["O", 0.6834, 0.3502, 0.9656], ["O", 0.1285, 0.8306, 0.9676], ["B", 0.9908, 0.2779, 0.6082], ["O", 0.883, 0.2396, 0.8195], ["O", 0.2527, 0.5883, 0.7816], ["O", 0.8922, 0.7837, 0.6769], ["B", 0.3124, 0.2225, 0.7206], ["B", 0.9828, 0.8672, 0.7822], ["O", 0.2843, 0.6497, 0.596], ["O", 0.2525, 0.6034, 0.8729], ["B", 0.5689, 0.6616, 0.9514], ["B", 0.6259, 0.1337, 0.682], ["O", 0.5043, 0.1536, 0.6332], ["Ca", 0.5021, 0.4536, 0.6847], ["O", 0.5685, 0.987, 0.6774], ["O", 0.3551, 0.2406, 0.6495], ["O", 0.4988, 0.757, 0.8626], ["B", 0.4294, 0.6235, 0.723], ["O", 0.3396, 0.654, 0.8257], ["O", 0.4581, 0.5582, 0.7789], ["O", 0.1673, 0.7986, 0.5952], ["O", 0.811, 0.8443, 0.7186], ["O", 0.0945, 0.4675, 0.8193], ["B", 0.8372, 0.6381, 0.6852], ["B", 0.1611, 0.5936, 0.9527], ["Ca", 0.3952, 0.7297, 0.9103], ["Ca", 0.1992, 0.0826, 0.824], ["O", 0.6662, 0.132, 0.9262], ["O", 0.0192, 0.5312, 0.594], ["O", 0.9792, 0.9874, 0.5954], ["O", 0.0517, 0.2938, 0.8992], ["B", 0.9467, 0.1751, 0.83], ["B", 0.8514, 0.9474, 0.6095], ["O", 0.6402, 0.2973, 0.5947], ["Ca", 0.8567, 0.5362, 0.7558], ["O", 0.2277, 0.0166, 0.6761]]}, "definitions": "The barrier for holes is the channel's valence edge less the insulator's, and that for electrons is the insulator's conduction edge less the channel's. By our own rule, the glass's valence edge passes over one filled level for every 20 anions, which in oxides usually puts it 0.2 to 0.7 eV under the highest, and with nitrogen can put it further. Its conduction edge passes over up to as many empty levels that are spread over fewer than ten atoms.", "run_times": ["r²SCAN and HSE06 on the channel's crystal (8 atoms): 8 s on 16 vCPUs (Intel Xeon).", "melt, quench and vibrations of the glass with PET-MAD, 6 runs (132 atoms): 2,603 to 2,771 s each on 4 vCPUs (AMD EPYC).", "r²SCAN relaxation of the glass in the DFT code, 6 runs (132 atoms): 469 to 1,040 s each on 16 vCPUs (Intel Xeon).", "levels of the glass in the DFT code, once with HSE06 and twice with dielectric-dependent PBE0, 6 runs (132 atoms): 248 to 482 s each on 16 vCPUs (AMD EPYC, Intel Xeon).", "melt and quench of the insulator on the channel with PET-MAD, 10 runs (300 atoms): 703 to 1,943 s each on 16 vCPUs (AMD EPYC, Intel Xeon).", "r²SCAN relaxation of the stack in the DFT code, 10 runs (396 atoms): 259 to 639 s each on 16 vCPUs (AMD EPYC, Intel Xeon)."]}